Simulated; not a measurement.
{"formula": "La5AgS8", "space_group": "I-4", "property": "elastic stiffness", "method": {"name": "r²SCAN, from the stresses under strains of about 1% with the atoms relaxed, at 0 K", "program": "dft", "known_error": "In our tests of r²SCAN on semiconductors and insulators without moments, the bulk modulus was typically 6% from the measured one (167 crystals), and the shear modulus 4%, mostly too high (57)."}, "notes": ["The constants are the independent ones, in Voigt's notation, with x along a and y in the plane of a and b.", "The first three moduli are a polycrystal's, as Hill's means of Reuss's and Voigt's bounds, and they give the sound speeds and the Debye temperature. The hydrostatic bulk modulus is a single crystal's, in the limit of zero pressure. The minimum conductivity is Cahill's estimate of what vibrations alone would carry in the same solid fully disordered, at high temperature, and isn't the crystal's.", "An elastically stable crystal can still have unstable vibrations.", "The remaining notes are on the crystal's structure and ground state.", "r²SCAN puts Cu's and Ag's filled d levels too high, so such a compound's gap is typically 0.6 to 1.1 eV too narrow, and can close."], "structure": {"cell": {"a": 8.705, "c": 8.793}, "sites": [["Ag", "2a", 0, 0, 0], ["La", "2c", 0, 0.5, 0.25], ["La", "8g", 0.1331, 0.2508, 0.6322], ["S", "8g", 0.0677, 0.319, 0.9534], ["S", "8g", 0.0773, 0.1829, 0.3165]], "relaxed_in": "r²SCAN", "starting_structure": "a calculated one from the Materials Project"}, "values": {"bulk_modulus_GPa": 69.1, "shear_modulus_GPa": 28.6, "young_modulus_GPa": 75.4, "poisson_ratio": 0.32, "elastically_stable": true, "elastic_constants_GPa": {"C11": 112, "C12": 47.1, "C13": 43.9, "C33": 129, "C44": 28.7, "C66": 20.4, "C16": -8.5}, "density_g_per_cm3": 5.28, "hydrostatic_bulk_modulus_GPa": 69.0, "bulk_modulus_bounds_GPa": [69.0, 69.2], "shear_modulus_bounds_GPa": [27.1, 30.1], "universal_anisotropy_index": 0.56, "bulk_over_shear_modulus": 2.42, "young_moduli_along_x_y_z_GPa": [79.8, 79.8, 105], "linear_compressibilities_along_x_y_z_per_TPa": [5.11, 5.11, 4.26], "longitudinal_sound_speed_km_per_s": 4.51, "transverse_sound_speed_km_per_s": 2.33, "mean_sound_speed_km_per_s": 2.61, "debye_temperature_K": 270, "minimum_lattice_thermal_conductivity_W_per_m_K": 0.62}, "ground_state": {"method": "r²SCAN", "program": "dft", "energy_above_hull_meV_per_atom": 28, "magnetic_order": "none"}, "run_times": {"this_property": ["r²SCAN relaxation in a fixed cell for the elastic constants, 5 runs (14 atoms, 4×4×4 k-mesh): from 9 s (1 step) to 47 s (6 steps) on 16 vCPUs (AMD EPYC), summing to 2.4 min."]}}